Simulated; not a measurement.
{"formula": "ZrIr2", "space_group": "I4_1/amd", "property": "relaxed structure and formation energy", "method": {"name": "r²SCAN", "program": "our DFT code", "known_error": "On alloys and other crystals with few anions or none in our tests, it missed measured formation enthalpies by 0.05 eV per atom and volumes by 1.5% on average. Its competing phases and elements may have used any of our builds. Put on one zero, their energies agreed within 0.13 meV per atom in nine of ten, but about one magnetic run in fifty ended in another state."}, "notes": ["A learned potential took the relaxation's first steps, and DFT finished it. No distortion of lower symmetry was looked for, except any that an order of spins or orbitals brings, so the crystal may be unstable against one.", "The values with spin–orbit coupling rest on a further run, with no atom moved. All the others leave it out. In our tests on six compounds, our DFT code and VASP differed by 0.01 eV per atom on average in the coupling's effect on the formation energy.", "The hull is built from a list of measured and predicted phases of these elements, in the same method. Most of those were relaxed by a learned potential and then loosely by DFT, which in a few left the potential's cell as it was.", "In our tests the cohesive energies of 22 transition metals missed by 0.4 eV per atom on average, and a compound carries its elements' errors in proportion.", "The states at the Fermi level are averaged over about 0.1 eV.", "A label such as Ir1 counts that element's sites, in the structure's order.", "The formation energy is relative to ω-Zr (lower in r²SCAN than its usual form) and fcc Ir."], "values": {"formation_energy_eV_per_atom": -0.863, "energy_above_hull_meV_per_atom": 0, "cohesive_energy_eV_per_atom": 7.51, "band_gap_eV": 0.0, "states_at_fermi_level_per_eV_per_atom": 0.52, "unenhanced_sommerfeld_coefficient_mJ_per_K2_per_mol_of_atoms": 1.23, "density_g_per_cm3": 16.26, "volume_Å3_per_atom": 16.2, "magnetic_order": "none", "formation_energy_with_spin_orbit_eV_per_atom": -0.848, "band_gap_with_spin_orbit_eV": 0.0, "states_at_fermi_level_with_spin_orbit_per_eV_per_atom": 0.58, "dimensions_of_bonding": 3, "is_polar": false, "nearest_neighbours_Å": {"Zr–Ir": 2.74}, "neighbours": {"Zr": "10 Ir at 2.74 to 3.02 Å and 2 Zr at 3.12 Å [cuboctahedron]", "Ir1": "4 Zr (2 at 2.74 and 2 at 2.75 Å) and 8 Ir (4 at 2.80, 2 at 2.83 and 2 at 2.84 Å) [cuboctahedron]", "Ir2": "6 Zr (4 at 2.80 and 2 at 3.02 Å) and 6 Ir (2 at 2.83, 2 at 2.84 and 2 at 2.93 Å) [cuboctahedron]"}, "lowest_mixture_of_other_formulas": [{"formula": "ZrIr3", "space_group": "Pm-3m", "share_of_atoms": 0.667, "formation_energy_eV_per_atom": -0.802, "structure_is_from": "the Materials Project"}, {"formula": "ZrIr", "space_group": "Cmcm", "share_of_atoms": 0.333, "formation_energy_eV_per_atom": -0.972, "structure_is_from": "the Materials Project"}], "energy_above_that_mixture_meV_per_atom": -4}, "measured": ["Measured on ZrIr2 (Fd-3m): band gap 0 eV (a metal, no gap).", "Measured on ZrIr2 (Fd-3m): volume 16.61 Å³/atom (diffraction)."], "structure": {"origin_choice": 2, "cell": {"a": 3.956, "c": 24.832}, "sites": [["Zr", "8e", 0, 0.25, 0.2985], ["Ir", "8e", 0, 0.25, 0.1247], ["Ir", "8e", 0, 0.25, 0.7934]], "relaxed_in": "r²SCAN", "before_relaxation": {"source": "a calculated one from the Alexandria database", "space_group": "I4_1/amd", "origin_choice": 2, "cell": {"a": 3.984, "c": 25.003}, "sites": [["Zr", "8e", 0, 0.25, 0.2983], ["Ir", "8e", 0, 0.25, 0.1247], ["Ir", "8e", 0, 0.25, 0.7933]]}}, "notes_on_the_results": {"notes": ["Another structure of this formula, a measured one (COD 1522490) in space group Fd-3m, lies 118 meV per atom above the crystal.", "The relaxed crystal is itself among the listed phases, one from Alexandria.", "No lower state came from starting with parallel spins."]}, "run_times": {"relaxation_and_ground_state": ["The learned potential PET-MAD, first guess at the structure, which DFT may not use (12 atoms): 15 s on 4 vCPUs (AMD EPYC).", "Our DFT code, r²SCAN single point, 5 runs (12 atoms): from 14 s (49 k-points, spin-polarised) to 35 s (484 k-points) on 4 vCPUs (Intel Xeon), summing to 1.7 min.", "Our DFT code, r²SCAN relaxation (12 atoms, 200 k-points, 5 steps): 7 s on 16 vCPUs (AMD EPYC).", "Our DFT code, r²SCAN single point with band energies (12 atoms, 256 k-points, bands at 119 k-points): 11 s on 16 vCPUs (Intel Xeon).", "Our DFT code, r²SCAN single point with density of states (12 atoms, 144 k-points, 1,152-point k-mesh for the density of states): 10 s on 16 vCPUs (AMD EPYC).", "Our DFT code, r²SCAN+SOC single point with density of states (12 atoms, 144 k-points, 1,152-point k-mesh for the density of states): 23 s on 16 vCPUs (AMD EPYC).", "Together these used 21 vCPU-minutes."]}}